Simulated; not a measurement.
{"formula": "BaAu8Bi3", "space_group": "P3m1", "property": "Mössbauer parameters", "of": {"nucleus": "197Au"}, "method": {"name": "r²SCAN", "program": "dft", "known_error": "Those of linear gold(I) were 11 to 38% too small, and those of square-planar gold(III) up to 1.9 mm/s off, most of all where the measured one is near zero."}, "notes": ["Spin–orbit coupling is left out, which can move the gradients at and beside Au and Bi. In our tests it moved some heavy elements' by next to nothing, and Bi's in Bi₂Se₃ by over half.", "Where the asymmetry is near 1, the signs and Vzz's axis say little."], "structure": {"cell": {"a": 5.727, "c": 9.577}, "sites": [["Ba", "1a", 0, 0, 0], ["Au", "1b", "1/3", "2/3", 0.0652], ["Au", "1b", "1/3", "2/3", 0.5674], ["Au", "3d", 0.166, 0.834, 0.3169], ["Au", "3d", 0.5013, 0.4987, 0.8162], ["Bi", "1a", 0, 0, 0.5926], ["Bi", "1c", "2/3", "1/3", 0.1789], ["Bi", "1c", "2/3", "1/3", 0.5402]], "relaxed_in": "r²SCAN", "starting_structure": "a calculated one from the Alexandria database"}, "values": {"sites": {"Au1": {"isomer_shift_mm_per_s": null, "quadrupole_splitting_mm_per_s": -2.37, "Vzz_1e21_V_per_m2": -22.3, "asymmetry": 0, "Vzz_axis": "along c"}, "Au2": {"isomer_shift_mm_per_s": null, "quadrupole_splitting_mm_per_s": -1.93, "Vzz_1e21_V_per_m2": -18.2, "asymmetry": 0, "Vzz_axis": "along c"}, "Au3": {"isomer_shift_mm_per_s": null, "quadrupole_splitting_mm_per_s": -1.84, "Vzz_1e21_V_per_m2": -17.0, "asymmetry": 0.36, "Vzz_axis": "at right angles to c"}, "Au4": {"isomer_shift_mm_per_s": null, "quadrupole_splitting_mm_per_s": -2.6, "Vzz_1e21_V_per_m2": -22.2, "asymmetry": 0.82, "Vzz_axis": "at right angles to c"}}}, "ground_state": {"method": "r²SCAN", "program": "dft", "energy_above_hull_meV_per_atom": 71, "magnetic_order": "none"}, "notes_on_the_results": {"notes": ["The parameters are for atoms at rest. Velocities are for the γ ray of 77.3 keV. The splitting has the sign of eQVzz, for the ground level's tabulated quadrupole moment Q of +547 mb (Stone, IAEA, INDC(NDS)-0833, 2021). A site's number counts its element's sites in the structure's order.", "At Au1 the isomer shift comes out as +1.92 mm/s.", "At Au2 the isomer shift comes out as +0.66 mm/s.", "At Au3 the isomer shift comes out as +0.46 mm/s.", "At Au4 the isomer shift comes out as +1.55 mm/s.", "By Löwdin's projections in the DFT code, Au1's d orbitals hold 9.73 electrons, and dxy + dx²−y² − (dxz + dyz)/2 − dz² is +0.02, with z along the axis of Vzz; Au2's d orbitals hold 9.77 electrons, and dxy + dx²−y² − (dxz + dyz)/2 − dz² is −0.02, with z along the axis of Vzz; Au4's d orbitals hold 9.73 electrons, and dxy + dx²−y² − (dxz + dyz)/2 − dz² is +0.03, with z along the axis of Vzz. These counts move charge from anions to cations, so they compare only between sites with like neighbours, and to about 0.03 electron. A positive imbalance makes Vzz more positive, but uneven p orbitals, which aren't counted, often outweigh it.", "The isomer shift is against a source in Pt, from the density at the nucleus by a straight line that is fitted to the measured shifts of 12 sites. It misses those by nearly a fifth of their range, so the shift isn't given as a value.", "The remaining notes are on the crystal's structure and ground state.", "Spin–orbit coupling takes the ground state's density of states at the Fermi level from 0.23 to 0.30 per eV per atom."]}, "run_times": {"this_property": ["r²SCAN single point with electric field gradients (12 atoms, 847 k-points): 1.8 min on 4 vCPUs (Intel Xeon).", "r²SCAN single point with electric field gradients on a coarser k-mesh as a check (12 atoms, 450 k-points): 56 s on 4 vCPUs (Intel Xeon).", "r²SCAN single point (12 atoms, 450 k-points): 36 s on 16 vCPUs (AMD EPYC).", "Together these used 20 vCPU-minutes."]}}